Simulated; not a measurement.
{"formula": "Mg2Nb2VO8", "space_group": "C2/c", "property": "refractive index and optical absorption", "method": {"name": "r²SCAN+U by independent particles, moved to HSE06's gap, without excitons, local fields, phonons or spin–orbit coupling", "program": "dft", "known_error": "We have no test on magnets, and in our tests on 54 other crystals with direct gaps over 1.2 eV, it missed the refractive index measured below the gap by 3% on average."}, "notes": ["In a magnet one shift for all transitions is crude, and those within an ion's own shell, which colour many such crystals, are missing.", "HSE06 can hold up moments and open a false gap in a compound that is really a metal, as many with one d electron or a mixed valence are.", "The onsets share the error of HSE06's gap. In our tests on seven magnetic oxides of Ti or V, HSE06's gap was 0.9 to 2.2 eV wider than the measured one.", "Coordinates of k are in the reciprocal axes of the conventional cell.", "The remaining notes are on the crystal's structure and ground state.", "In our tests on oxides, the gap in r²SCAN with a U missed measured ones by 0.5 eV on average, and was about as often too wide as too narrow.", "r²SCAN+U can choose the wrong magnetic order, or give one to a crystal that really has none."], "structure": {"cell": {"a": 18.98, "b": 5.96, "c": 5.142, "beta": 90.92}, "sites": [["Mg", "8f", 0.229, 0.1406, 0.2526], ["Nb", "8f", 0.1162, 0.3319, 0.7522], ["V", "4e", 0, 0.1429, 0.25], ["O", "8f", 0.0597, 0.1251, 0.9087], ["O", "8f", 0.0711, 0.3891, 0.4151], ["O", "8f", 0.1876, 0.3965, 0.0412], ["O", "8f", 0.1908, 0.1453, 0.6133]], "relaxed_in": "r²SCAN+U (U = 1 eV on V)", "starting_structure": "a calculated one from the Materials Project"}, "values": {"refractive_index_at_long_wavelengths": 2.22, "electronic_permittivity": 4.93, "refractive_index_at_589_nm": 2.7, "refractive_index_at_589_nm_by_polarisation": {"at 38° from c": 2.54, "along b": 2.77, "at 39° from a": 2.8}, "birefringence_at_long_wavelengths": 0.052, "birefringence_at_589_nm": 0.256, "abbe_number": null, "onset_of_direct_absorption_at_1_per_μm_eV": 2.02, "onset_above_band_gap_eV": 0.04, "onset_of_direct_absorption_at_10_per_μm_eV": 2.27, "direct_absorption_at_589_nm_per_μm": 3.1, "efficiency_of_an_ideal_solar_cell_0.5_μm_thick_by_direct_absorption_percent": 21.2}, "ground_state": {"method": "r²SCAN+U", "program": "dft", "energy_above_hull_meV_per_atom": 10, "magnetic_order": "antiferromagnetic"}, "notes_on_the_results": {"notes": ["Every transition is moved up by 0.75 eV, which makes the least direct gap 2.00 eV, as in HSE06. The band gap in HSE06 is 1.98 eV, and without phonons nothing is absorbed between the two.", "The transition across r²SCAN+U's least direct gap, at the zone-boundary point k = (0.5, 0.5, −0.5), is weak: its Kane energy 2|p|²/m is 0.02 eV, as a mean over polarisations. No transition at that point up to 3.0 eV higher has a mean Kane energy of 1 eV.", "Some polarisation reaches 1 per μm at 2.00 eV, and at 2.13 eV all of them do, a spread of 0.13 eV. The first polarisation lies at 37° from c and the last at 39° from c, 76° apart.", "Up to 9 eV, the mean ε₂, smoothed by 0.1 eV, has peaks of 2.6 at 2.4 eV, 2.4 at 2.9 eV and 5.7 at 6.6 eV.", "Light of 589 nm lies above the direct gap, so the index there is the real part of a complex one, which we haven't tested and which can change fast with the wavelength. The mean index doesn't rise from 656 nm to 486, where it is 2.45 and 2.15, so it has no Abbe number.", "Sunlight (AM1.5G) offers 15.1 mA/cm² above the band gap of 1.98 eV, of which a film 500 nm thick on a mirror, with no reflection at its front, absorbs 13.7. With only the radiative loss of a perfect absorber with that gap, a film's efficiency would be 21.2%."]}, "run_times": {"this_property": ["HSE06 single point with band energies (26 atoms, 24 k-points, bands at 4 k-points, spin-polarised): 76 s on 16 vCPUs (AMD EPYC).", "r²SCAN+U single point with independent-particle optics (26 atoms, 160 k-points, 205 bands, k·p interpolation between the k-points, spin-polarised): 2.6 min on 16 vCPUs (AMD EPYC).", "r²SCAN+U single point with independent-particle optics (26 atoms, 160 k-points, 1 k-point for the optics, 63 empty bands, spin-polarised): 86 s on 16 vCPUs (AMD EPYC).", "Together these used 86 vCPU-minutes."]}}